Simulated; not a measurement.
{"material": "amorphous Lu₁O₁.₂₉N₀.₁₄ on GaN", "family": "amorphous insulators on GaN and silicon carbide", "design": {"channel": "GaN", "host": "Lu", "guest": null, "share": 0.3, "nitrogen": 0.1}, "what": "one cell of amorphous Lu₁O₁.₂₉N₀.₁₄", "formula": "Lu42N6O54", "method": "Quenched from the melt with the learned potential PET-MAD, which also gave the vibrations, and relaxed with its cell in r²SCAN (our DFT code). The gap with vibrations is from one snapshot, so its difference from the gap at rest is noisy. A gap is at Γ. It passes over one filled level for every 20 anions, and up to as many empty ones that are spread over fewer than ten atoms. The optical permittivity is from r²SCAN in VASP.", "check_against_measurements": {"summary": "Barriers for holes were compared with 18 photoemission values from three groups, mostly of simple oxides on GaN. A change of insulator within one group's values was 0.63 eV off, against 1.03 eV for predicting no change, but among the metal oxides alone it was hardly better than predicting no change. Barriers for electrons failed the same check (1.6 eV off, no better than no change), and oxynitrides, the interface's own dipole and the other properties are unchecked.", "properties": {"barrier for holes": {"bar": "missed, with an error in a change of 0.63 eV, where 0.5 was allowed and predicting no change gives 1.03", "least_change_taken_as_resolved": "0.65 eV"}}, "failed": {"barrier for electrons": "an error in a change of 1.63 eV, against a bar of 0.50 and 1.60 for predicting no change"}}, "known_limit": "Against 12 measured cases on GaN and SiC, ten of this method's conduction edges were within about 0.8 eV, as often high as low. MgO's was about 3 eV too low, and that of an oxide of Al and Ti 1.5 eV too high. So a change in the barrier for electrons between insulators was no better than predicting none.", "caveats": ["By our own rule, a cell is partly crystallised if its cations' strongest Bragg peak is over half a perfect crystal's. Glassy ones have 0.15 to 0.4 of it, and some lie between.", "The hybrid's gaps of these glasses can miss those of real films by about 2 eV either way. Silica's is 9.9 eV against a measured 8.9 (Afanas'ev and Stesmans, 2000), and MgO's barriers on GaN are 2.3 eV for holes and 0.1 for electrons, against a measured 1.2 and 2.8 (Supardan and colleagues, 2019)."], "quench_ps": 13.8, "partly_crystallised": false, "density_g_cm3": 9.68, "optical_permittivity_zz": 4.027, "gap_ev": {"r2scan": 3.314, "hse06": 4.164, "dielectric_dependent_pbe0": 4.872, "dielectric_dependent_pbe0_with_vibrations": 4.739}, "cations": {"Lu": {"anions_around": 6.048, "median_bond_angstrom": 2.237}}, "largest_force_left_ev_angstrom": 0.044, "structure_from_learned_potential": {"lattice_angstrom": [[11.247, 0.0, 0.0], [0.0, 11.247, 0.0], [0.0, 0.0, 11.247]], "sites_fractional": [["Lu", 0.0567, 0.3671, 0.2936], ["Lu", 0.1283, 0.8176, 0.1236], ["O", 0.2312, 0.6868, 0.4552], ["Lu", 0.8258, 0.661, 0.9576], ["Lu", 0.8007, 0.1755, 0.444], ["O", 0.8341, 0.674, 0.4736], ["O", 0.7536, 0.7628, 0.7621], ["Lu", 0.301, 0.6769, 0.6409], ["O", 0.1535, 0.4641, 0.4164], ["O", 0.671, 0.4992, 0.3272], ["Lu", 0.2861, 0.0486, 0.9653], ["N", 0.2408, 0.6681, 0.151], ["O", 0.4633, 0.6547, 0.3281], ["Lu", 0.6662, 0.9609, 0.323], ["Lu", 0.6309, 0.6841, 0.4594], ["Lu", 0.0964, 0.8072, 0.816], ["Lu", 0.5457, 0.4359, 0.9594], ["Lu", 0.3314, 0.3466, 0.1061], ["O", 0.0728, 0.9921, 0.5683], ["O", 0.2257, 0.87, 0.9715], ["Lu", 0.045, 0.6166, 0.4707], ["O", 0.63, 0.6035, 0.9562], ["O", 0.9494, 0.8715, 0.1527], ["O", 0.4033, 0.2535, 0.6913], ["O", 0.3311, 0.3797, 0.3074], ["Lu", 0.8047, 0.4228, 0.184], ["O", 0.2346, 0.6718, 0.8223], ["N", 0.5453, 0.0468, 0.6618], ["Lu", 0.9995, 0.091, 0.7219], ["O", 0.2227, 0.1749, 0.0844], ["Lu", 0.3557, 0.7099, 0.9673], ["Lu", 0.3228, 0.3991, 0.8065], ["N", 0.2918, 0.8809, 0.6193], ["Lu", 0.4767, 0.8928, 0.5684], ["Lu", 0.7141, 0.9579, 0.714], ["O", 0.4359, 0.2115, 0.199], ["O", 0.6843, 0.556, 0.6072], ["O", 0.8725, 0.3182, 0.3395], ["N", 0.6273, 0.1689, 0.3483], ["Lu", 0.1428, 0.5453, 0.0037], ["Lu", 0.806, 0.4606, 0.4611], ["O", 0.8399, 0.0573, 0.6185], ["O", 0.1854, 0.0872, 0.8154], ["O", 0.1346, 0.2418, 0.6211], ["Lu", 0.1766, 0.8749, 0.458], ["Lu", 0.516, 0.1727, 0.5149], ["O", 0.2359, 0.4754, 0.6486], ["O", 0.9586, 0.9485, 0.842], ["O", 0.9274, 0.3886, 0.0472], ["Lu", 0.0572, 0.3872, 0.7085], ["Lu", 0.8959, 0.894, 0.5115], ["O", 0.332, 0.1483, 0.4686], ["Lu", 0.385, 0.8191, 0.2596], ["Lu", 0.5931, 0.1622, 0.1198], ["O", 0.6832, 0.8637, 0.5299], ["O", 0.484, 0.7839, 0.1054], ["Lu", 0.5854, 0.6685, 0.7702], ["O", 0.6858, 0.7661, 0.2904], ["O", 0.6887, 0.3221, 0.0597], ["Lu", 0.5827, 0.4035, 0.6499], ["O", 0.4773, 0.9279, 0.3815], ["O", 0.4855, 0.7992, 0.854], ["O", 0.641, 0.3215, 0.8153], ["O", 0.1466, 0.4017, 0.1301], ["O", 0.0238, 0.6991, 0.9648], ["O", 0.792, 0.6046, 0.1345], ["O", 0.144, 0.3944, 0.8799], ["Lu", 0.2754, 0.3421, 0.5098], ["Lu", 0.8702, 0.7248, 0.2697], ["Lu", 0.2909, 0.5666, 0.3099], ["Lu", 0.8129, 0.3472, 0.8952], ["O", 0.0162, 0.7952, 0.3897], ["O", 0.4742, 0.0578, 0.9801], ["O", 0.4736, 0.3668, 0.4967], ["O", 0.6727, 0.9983, 0.1373], ["N", 0.215, 0.9385, 0.2631], ["O", 0.9448, 0.5398, 0.3118], ["O", 0.0246, 0.7275, 0.6487], ["O", 0.4884, 0.7039, 0.6008], ["O", 0.7159, 0.31, 0.5508], ["Lu", 0.2801, 0.1253, 0.2819], ["Lu", 0.5979, 0.6345, 0.1721], ["Lu", 0.5859, 0.8989, 0.9879], ["Lu", 0.0013, 0.0372, 0.2512], ["O", 0.5013, 0.4621, 0.1468], ["O", 0.698, 0.0454, 0.8846], ["O", 0.8607, 0.5148, 0.8234], ["O", 0.9525, 0.4833, 0.5823], ["N", 0.8522, 0.0038, 0.3653], ["O", 0.1071, 0.1876, 0.3184], ["Lu", 0.0614, 0.2571, 0.0045], ["Lu", 0.8543, 0.9773, 0.0032], ["O", 0.3376, 0.5089, 0.9757], ["O", 0.9553, 0.2511, 0.8217], ["Lu", 0.8575, 0.6328, 0.672], ["Lu", 0.5328, 0.1614, 0.8221], ["Lu", 0.5255, 0.3606, 0.3131], ["Lu", 0.2593, 0.0816, 0.6412], ["O", 0.9538, 0.1204, 0.0871], ["O", 0.4214, 0.2872, 0.9402], ["O", 0.4791, 0.5074, 0.7768], ["O", 0.7529, 0.8209, 0.0013]]}, "structure_after_r2scan": {"lattice_angstrom": [[11.678, -0.099, -0.107], [-0.099, 11.073, 0.308], [-0.107, 0.308, 11.017]], "sites_fractional": [["Lu", 0.0465, 0.391, 0.2739], ["Lu", 0.1499, 0.8294, 0.1319], ["O", 0.2243, 0.6902, 0.4678], ["Lu", 0.8184, 0.6621, 0.961], ["Lu", 0.7936, 0.1836, 0.4407], ["O", 0.8449, 0.6882, 0.4735], ["O", 0.7544, 0.7565, 0.7821], ["Lu", 0.3, 0.6658, 0.6465], ["O", 0.1518, 0.4677, 0.4082], ["O", 0.6604, 0.5121, 0.3558], ["Lu", 0.29, 0.0616, 0.9321], ["N", 0.2315, 0.6594, 0.1327], ["O", 0.4618, 0.6786, 0.3292], ["Lu", 0.6669, 0.9544, 0.348], ["Lu", 0.6205, 0.6836, 0.4648], ["Lu", 0.1001, 0.8284, 0.8002], ["Lu", 0.5708, 0.4241, 0.958], ["Lu", 0.3442, 0.3783, 0.1192], ["O", 0.0747, 0.9966, 0.5528], ["O", 0.2376, 0.8742, 0.969], ["Lu", 0.0448, 0.6289, 0.4666], ["O", 0.6228, 0.6114, 0.9627], ["O", 0.9703, 0.8767, 0.1345], ["O", 0.3514, 0.1839, 0.7711], ["O", 0.3528, 0.4202, 0.3185], ["Lu", 0.7884, 0.4043, 0.1792], ["O", 0.2204, 0.6716, 0.8226], ["N", 0.561, 0.0595, 0.6514], ["Lu", 0.9957, 0.1015, 0.7028], ["O", 0.2218, 0.1649, 0.0639], ["Lu", 0.3538, 0.715, 0.9647], ["Lu", 0.3354, 0.3824, 0.8212], ["N", 0.2896, 0.8796, 0.631], ["Lu", 0.4733, 0.8841, 0.6228], ["Lu", 0.7283, 0.9549, 0.7068], ["O", 0.4156, 0.2175, 0.2271], ["O", 0.6908, 0.5634, 0.6147], ["O", 0.8733, 0.3309, 0.3386], ["N", 0.6276, 0.1847, 0.3426], ["Lu", 0.1393, 0.5583, 0.9834], ["Lu", 0.8202, 0.479, 0.4577], ["O", 0.8433, 0.0602, 0.5995], ["O", 0.148, 0.0342, 0.8016], ["O", 0.1305, 0.2411, 0.6132], ["Lu", 0.189, 0.8816, 0.4542], ["Lu", 0.4923, 0.1321, 0.4771], ["O", 0.2565, 0.4628, 0.6513], ["O", 0.9304, 0.9425, 0.807], ["O", 0.9299, 0.3844, 0.0677], ["Lu", 0.0749, 0.3867, 0.7029], ["Lu", 0.916, 0.8925, 0.5078], ["O", 0.3036, 0.152, 0.4602], ["Lu", 0.4289, 0.8626, 0.2545], ["Lu", 0.556, 0.1636, 0.1307], ["O", 0.682, 0.8558, 0.5426], ["O", 0.4802, 0.768, 0.0941], ["Lu", 0.5913, 0.6554, 0.7707], ["O", 0.684, 0.7705, 0.2942], ["O", 0.6939, 0.2984, 0.0559], ["Lu", 0.6101, 0.3889, 0.6442], ["O", 0.4843, 0.9433, 0.4214], ["O", 0.4953, 0.8061, 0.8285], ["O", 0.6527, 0.3014, 0.8154], ["O", 0.1585, 0.4028, 0.1223], ["O", 0.0068, 0.6952, 0.935], ["O", 0.7843, 0.5944, 0.1442], ["O", 0.1546, 0.3907, 0.8782], ["Lu", 0.2768, 0.347, 0.4977], ["Lu", 0.8645, 0.7392, 0.2572], ["Lu", 0.291, 0.5983, 0.3134], ["Lu", 0.821, 0.3235, 0.9015], ["O", 0.0274, 0.814, 0.3732], ["O", 0.4704, 0.043, 0.9728], ["O", 0.4735, 0.3302, 0.5232], ["O", 0.5735, 0.9762, 0.177], ["N", 0.2502, 0.9332, 0.2646], ["O", 0.9501, 0.5607, 0.3125], ["O", 0.0154, 0.7476, 0.6393], ["O", 0.48, 0.6901, 0.6035], ["O", 0.7522, 0.3243, 0.5557], ["Lu", 0.255, 0.1287, 0.2632], ["Lu", 0.6002, 0.6359, 0.1725], ["Lu", 0.5883, 0.8914, 0.9901], ["Lu", 0.9791, 0.0427, 0.2333], ["O", 0.5316, 0.4511, 0.1514], ["O", 0.6989, 0.0289, 0.887], ["O", 0.8271, 0.5074, 0.841], ["O", 0.961, 0.4976, 0.5952], ["N", 0.8443, 0.0059, 0.3519], ["O", 0.086, 0.197, 0.2742], ["Lu", 0.0687, 0.2618, 0.0134], ["Lu", 0.8648, 0.9664, 0.9788], ["O", 0.3486, 0.5135, 0.9673], ["O", 0.9669, 0.2558, 0.8153], ["Lu", 0.8608, 0.6369, 0.6821], ["Lu", 0.541, 0.144, 0.8202], ["Lu", 0.533, 0.3699, 0.3359], ["Lu", 0.2451, 0.0774, 0.6405], ["O", 0.9332, 0.1235, 0.0584], ["O", 0.4425, 0.2872, 0.9762], ["O", 0.4975, 0.4789, 0.7748], ["O", 0.7551, 0.8225, 0.0457]]}, "run_times": ["r²SCAN and HSE06 on the channel's crystal in our DFT code (4 atoms): 11 s on 16 vCPUs (Intel Xeon).", "melt, quench and vibrations of the glass with PET-MAD, 6 runs (102 atoms): 1,807 to 3,813 s each on 4 vCPUs (AMD EPYC).", "r²SCAN relaxation of the glass in our DFT code, 6 runs (102 atoms): 217 to 695 s each on 16 vCPUs (AMD EPYC).", "levels of the glass in our DFT code, once with HSE06 and twice with dielectric-dependent PBE0, 6 runs (102 atoms): 584 to 1,230 s each on 16 vCPUs (AMD EPYC, Intel Xeon).", "melt and quench of the insulator on the channel with PET-MAD, 10 runs (281 atoms): 1,352 to 1,628 s each on 16 vCPUs (AMD EPYC).", "r²SCAN relaxation of the stack in our DFT code, 10 runs (371 atoms): 505 to 1,163 s each on 16 vCPUs (AMD EPYC, Intel Xeon)."]}